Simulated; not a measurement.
{"title": "an adsorbed Ru atom taking F from the terrace, and leaving as RuF, on RuAl(110) with 1 F on the cell's terrace", "sort": "a metal adatom's uptake of a ligand, and its desorption", "process": "chemical etching, by neutral molecules or atoms in a vacuum, with no ions, light or solvent", "equation": "*Ru + *F → RuF(g)", "notation": "A star marks an atom or group that is bound to the metal, and (g) one molecule in the gas. The adatom is written with every ligand that touches it, whether or not that also touches the terrace.", "surface": "RuAl(110), with one Ru adatom as *Ru, and 1 further F on the terrace in each cell (1.0 per nm²). A learned potential relaxed 240 arrangements, and DFT 3 of the lowest that have just those ligands on the adatom, a further F near it and a whole terrace. The lowest that kept those ligands and the terrace in DFT is used, and another form may be lower.", "series": [{"series": "A metal's adatom takes a ligand from the terrace and desorbs (the element that it takes: F; the atoms of that element that it already has: 0; its other ligands, which are O atoms: 0; the atoms of that element on the cell's terrace: 1)", "what_changes": "the metal and its face", "here": "Ru on RuAl(110)"}, {"series": "A metal's adatom takes a ligand from the terrace and desorbs (the metal and its face: Ru on RuAl(110); the atoms of that element that it already has: 0; its other ligands, which are O atoms: 0; the atoms of that element on the cell's terrace: 1)", "what_changes": "the element that it takes", "here": "F"}, {"series": "A metal's adatom takes a ligand from the terrace and desorbs (the metal and its face: Ru on RuAl(110); the element that it takes: F; its other ligands, which are O atoms: 0; the atoms of that element on the cell's terrace: 1)", "what_changes": "the atoms of that element that it already has", "here": 0}], "method": {"slab": "The slab was cut from the bulk crystal, with 4 atomic layers. The lowest 2 are held at the bulk's places. For this record DFT relaxed all but the 32 held atoms of the slab's 66 (Al₃₂Ru₃₃F), in a periodic cell of 11.91 by 10.31 Å at 125° (1.00 nm²) that is 20 Å high.", "dft": "Plane-wave PAW DFT, with a cutoff of 570 eV (around which the plane waves fade out), a 3×3 mesh of k-points centred on Γ, Gaussian smearing of 0.2 eV and a dipole correction. Each gas is one molecule in a box, at the same cutoff. Structures were converged on r²SCAN+rVV10's own forces, to 0.03 eV/Å unless a doubt says otherwise, by our optimiser, in which a learned potential only chooses the next point. Each energy is then a single point with a search for lower electronic states, magnetic ones included. The values in rev-vdW-DF2 and RPBE are such single points on r²SCAN+rVV10's structures, and not those methods' own minima or saddles. RPBE has no dispersion term, so can put a state that dispersion binds, as it does a large adsorbed molecule, far too high.", "search": "Paths were searched with the potential PET-MAD (PET-MAD-S 1.6, learned from r²SCAN without spin), with D3(BJ) added. From 2 choices of reacting atoms it relaxed 95 poses with the bonds half made, tried to climb from 2 of them to saddles, and drove the bonds from 10 other starts, and found 10 paths, repeats included. The choices were of these sorts: with F pulled along the terrace; with F pulled off the terrace. 2 of the lowest paths were then tried in DFT. The record gives the lowest, preferring those without side reactions. Each saddle has a negative curvature in DFT, and was followed down on both sides. A lower path, or another reaction altogether, may exist. Beside those counts, a second search from 22 new starts, with another learned potential, offered DFT one further path. Lastly, a learned potential tried 174 hops, turns and uptakes, in search of a lower route, with any minima that the terrace's symmetry or an exchange of like atoms relates taken as one. That gave none.", "zero_point_terms": "They are harmonic, from the vibrations of 6 atoms at and around the reacting bonds, with all the others held.", "warnings": "The optimiser's points go through the program's interface for dynamics, which can warn of a trajectory's energy whenever the search jumps to an unrelated structure. A real change of electronic state at a given structure shows against its single point, and is then listed as a doubt."}, "known_errors": ["This sort of step hasn't been checked against measurements. In a related check of 14 measured bonds of H, O, Cl and I atoms to metals, r²SCAN+rVV10 overbound by a mean 12% (28% in the four with a halogen), where RPBE erred by 5%.", "In 25 such steps whose site and path were searched again, from other seeds and harder, the barrier moved by a mean 0.09 eV (16%). It fell by 0.1 to 0.2 eV in four, and rose by 0.1 to 0.5 eV in six. ", "Energies are electronic ones, extrapolated to no smearing, with no zero-point, thermal or entropy terms and no spin–orbit coupling. They hold for this slab and coverage, and the slab's size wasn't varied for this case.", "The adatom stands for one that a step edge, an ion or earlier etching has supplied, and the cost of making it isn't included. Real metals often etch through a thicker reacted layer, or as dimers and trimers, which weren't calculated."], "doubts": ["The leaving molecule has an open shell, for which semilocal DFT without spin–orbit coupling is less sure. That bears only on the energies to the gas.", "Some of these results are doubtful; see the notes after them."], "reacting_bonds": {"mechanism_searched": "The adatom binds one more F, which may also stay bound to the terrace. The path ends at the adsorbed RuF, if that has a minimum, and the desorption is then given only as an energy.", "bonds_to_form": ["Ru65–F66"], "bonds_free_to_break_or_stay": ["Al63–F66"]}, "outcome": "One saddle was found on the path. The step's largest rise is from the path's end to the products apart. At the path's end the new ligand is clear of the terrace.", "values": [{"quantity": "barrier", "definition": "The energy of the saddle less that of the surface before the step.", "eV": {"r²SCAN+rVV10": 0.34, "rev-vdW-DF2": 0.17, "RPBE": 0.09}, "agreement": "The slab's 2 methods with dispersion span 0.17 eV, or 50% of r²SCAN+rVV10's value.", "zero_point_term_to_add_eV": {"r²SCAN+rVV10": -0.01}}, {"quantity": "reverse barrier", "definition": "The energy of the saddle less that of the path's end.", "eV": {"r²SCAN+rVV10": 0.53, "rev-vdW-DF2": 0.5, "RPBE": 0.63}, "agreement": "The slab's 2 methods with dispersion span 0.03 eV, or 6% of r²SCAN+rVV10's value.", "zero_point_term_to_add_eV": {"r²SCAN+rVV10": -0.01}}, {"quantity": "largest rise", "definition": "Each method's own largest rise from one state to a later one, between the reactants and the products, among the states that it calculated. In r²SCAN+rVV10 it's from the path's end to the products apart.", "eV": {"r²SCAN+rVV10": 5.61, "rev-vdW-DF2": 5.9, "RPBE": 4.87}, "agreement": "The slab's 2 methods with dispersion span 0.29 eV, or 5% of r²SCAN+rVV10's value.", "zero_point_term_to_add_eV": {"r²SCAN+rVV10": -0.04}}, {"quantity": "reaction energy", "definition": "The energy of the products apart less that of the surface before the step. It's negative where the step releases energy. The surface after was relaxed from this path's end, and may not be in its lowest form.", "eV": {"r²SCAN+rVV10": 5.43, "rev-vdW-DF2": 5.57, "RPBE": 4.34}, "agreement": "The slab's 2 methods with dispersion agree on the sign, and span 0.14 eV, or 3% of r²SCAN+rVV10's value. RPBE, without dispersion, has the same sign as r²SCAN+rVV10.", "zero_point_term_to_add_eV": {"r²SCAN+rVV10": -0.04}}, {"quantity": "reaction energy before anything leaves", "definition": "The energy of the path's end less that of the surface before the step. The path's end may not be the adsorbed product's lowest form.", "eV": {"r²SCAN+rVV10": -0.18, "rev-vdW-DF2": -0.33, "RPBE": -0.54}, "agreement": "The slab's 2 methods with dispersion agree on the sign, and span 0.15 eV, or 83% of r²SCAN+rVV10's value. RPBE, without dispersion, has the same sign as r²SCAN+rVV10.", "zero_point_term_to_add_eV": {"r²SCAN+rVV10": 0.0}}, {"quantity": "desorption energy of what leaves", "definition": "The energy of the products apart less that of the path's end. It includes the surface's relaxation afterwards, and no barrier to it was searched for. The path's end may not be the adsorbed product's lowest form.", "eV": {"r²SCAN+rVV10": 5.61, "rev-vdW-DF2": 5.9, "RPBE": 4.87}, "agreement": "The slab's 2 methods with dispersion agree on the sign, and span 0.29 eV, or 5% of r²SCAN+rVV10's value. RPBE, without dispersion, has the same sign as r²SCAN+rVV10.", "zero_point_term_to_add_eV": {"r²SCAN+rVV10": -0.04}}], "rate_constants": {"about": "log₁₀ of rates in s⁻¹ over one saddle at one site, by harmonic transition-state theory. Each takes its method's energies, and r²SCAN+rVV10's quantum vibrations of the atoms that the zero-point terms cover, with those under 50 cm⁻¹ raised to that. The spread is that of the methods with dispersion. It isn't the whole error, since tunnelling, other paths, anharmonic motion and the other atoms' entropy are left out. None is given where a barrier is too low for the theory, or from a molecule that the method binds by under 3kT. They haven't been checked against measurements, and aren't rates of growth or etching.", "tables": [{"of": "From the surface before the step over the saddle. The products lie above this saddle, so the whole step can be far slower.", "rates": [{"celsius": 25, "log10_per_second": {"r²SCAN+rVV10": 6.8, "rev-vdW-DF2": 9.8, "RPBE": 11.1}, "spread_in_decades": 3.0}, {"celsius": 250, "log10_per_second": {"r²SCAN+rVV10": 9.3, "rev-vdW-DF2": 11.0, "RPBE": 11.7}, "spread_in_decades": 1.7}, {"celsius": 600, "log10_per_second": {"r²SCAN+rVV10": 10.6, "rev-vdW-DF2": 11.6, "RPBE": 12.0}, "spread_in_decades": 1.0}]}, {"of": "Backwards from the path's end over the saddle.", "rates": [{"celsius": 25, "log10_per_second": {"r²SCAN+rVV10": 3.4, "rev-vdW-DF2": 3.8, "RPBE": 1.6}, "spread_in_decades": 0.4}, {"celsius": 250, "log10_per_second": {"r²SCAN+rVV10": 7.2, "rev-vdW-DF2": 7.4, "RPBE": 6.2}, "spread_in_decades": 0.2}, {"celsius": 600, "log10_per_second": {"r²SCAN+rVV10": 9.2, "rev-vdW-DF2": 9.3, "RPBE": 8.6}, "spread_in_decades": 0.1}]}]}, "notes": ["A separate search found no form of the adsorbed product that lies more than 0.05 eV below the path's end in r²SCAN+rVV10.", "rev-vdW-DF2's values are less sure, since the program warned of the path's end (density in vacuum).", "In rev-vdW-DF2 the atoms' moments differ much from r²SCAN+rVV10's in the surface before the step, the saddle, the path's end and the surface after the step.", "RPBE's values are less sure, since the program warned of the path's end (density in vacuum).", "In RPBE the atoms' moments differ much from r²SCAN+rVV10's in the surface before the step, the saddle, the path's end and the surface after the step."], "states": {"about": "All of these are r²SCAN+rVV10's, unless a key names another method. An atom's number is its place in the cell, and a bonded neighbour is any atom within about 1.3 times the sum of the covalent radii, which at a saddle can be a mere contact. Energies count from the surface before the step, with any arriving gas far away. An imaginary wavenumber is from DFT's curvature along a direction that the optimiser's model gave, so its size is a lower limit. Atoms' moments are Hirshfeld's. Where a molecule has no bound empty level, its LUMO is a state of its box. A d band's centre is taken from 10 eV below the Fermi level to 5 eV above. The dipole is the whole cell's, and is positive where its positive end is on top.", "in_order": [{"state": "the surface before the step", "is": "a minimum", "energy_eV": 0.0, "lengths_Å": {"Ru65–F66": 3.38, "Al63–F66": 1.78}, "bonded_neighbours_Å": {"Al63": "F66 1.78, Ru49 2.57, Ru55 2.57, Ru36 2.62, Ru34 2.62, Ru50 2.71, Ru52 2.71, Ru65 2.77, Al57 2.97, Al61 2.97, Al47 2.99", "Ru65": "Ru55 2.36, Ru49 2.36, Al62 2.50, Al63 2.77", "F66": "Al63 1.78"}, "bader_charges_e": {"Al63": 2.13, "Ru65": -0.55, "F66": -0.86}, "moments_muB": {"cell": 5.88, "Al63": -0.01, "Ru65": 1.4, "F66": 0.01}, "work_function_eV": 4.54, "d_band_centres_from_the_fermi_level_eV": {"Ru65": -1.53}, "cell's_moment_by_method_muB": {"r²SCAN+rVV10": 5.9, "rev-vdW-DF2": 0.0, "RPBE": 0.2}, "dipole_e_Å": 0.16}, {"state": "the path's start", "is": "a minimum", "energy_eV": 0.0, "lengths_Å": {"Ru65–F66": 3.37, "Al63–F66": 1.78}}, {"state": "the saddle", "is": "a saddle", "energy_eV": 0.34, "lengths_Å": {"Ru65–F66": 1.97, "Al63–F66": 2.24}, "angles_deg": {"Al63–F66–Ru65": 72}, "imaginary_wavenumber_per_cm": 160, "bonded_neighbours_Å": {"Al63": "F66 2.24, Ru65 2.49, Ru52 2.50, Ru50 2.50, Ru34 2.67, Ru36 2.67, Ru49 2.79, Ru55 2.79, Al42 2.98, Al57 3.00, Al61 3.00", "Ru65": "F66 1.97, Ru55 2.30, Ru49 2.30, Al63 2.49, Al62 2.86", "F66": "Ru65 1.97, Al63 2.24"}, "bader_charges_e": {"Al63": 2.0, "Ru65": -0.13, "F66": -0.72}, "moments_muB": {"cell": 1.82, "Al63": 0.01, "Ru65": 0.09, "F66": 0.01}, "work_function_eV": 4.86, "dipole_e_Å": -0.02}, {"state": "the path's end", "is": "a minimum", "energy_eV": -0.18, "lengths_Å": {"Ru65–F66": 1.87, "Al63–F66": 4.02}, "bonded_neighbours_Å": {"Al63": "Ru50 2.55, Ru52 2.55, Ru36 2.61, Ru34 2.61, Ru65 2.65, Ru55 2.66, Ru49 2.66, Al57 3.00, Al61 3.00, Al42 3.01, Al47 3.09", "Ru65": "F66 1.87, Ru49 2.33, Ru55 2.33, Al63 2.65, Al62 2.68", "F66": "Ru65 1.87"}, "bader_charges_e": {"Al63": 1.87, "Ru65": -0.15, "F66": -0.61}, "moments_muB": {"cell": -0.58, "Al63": 0.01, "Ru65": -0.88, "F66": -0.07}, "work_function_eV": 5.55, "dipole_e_Å": -0.4}, {"state": "the surface after the step", "is": "a minimum", "bonded_neighbours_Å": {"Al63": "Ru36 2.56, Ru34 2.56, Ru50 2.58, Ru52 2.58, Ru55 2.58, Ru49 2.58, Al42 2.97, Al47 2.97, Al57 2.97, Al61 2.98"}, "bader_charges_e": {"Al63": 1.72}, "moments_muB": {"cell": 0.0, "Al63": 0.01}, "work_function_eV": 4.83, "cell's_moment_by_method_muB": {"r²SCAN+rVV10": 0.0, "rev-vdW-DF2": 0.0, "RPBE": 0.0}, "dipole_e_Å": 0.0}, {"state": "the leaving gas", "is": "a molecule of RuF", "lengths_Å": {"Ru65–F66": 1.89}, "bonded_neighbours_Å": {"Ru65": "F66 1.89", "F66": "Ru65 1.89"}, "bader_charges_e": {"Ru65": 0.64, "F66": -0.64}, "moments_muB": {"molecule": 3.0, "Ru65": 2.9}, "homo_lumo_gap_eV": {"r²SCAN+rVV10": 1.23}}]}, "structures": {"about": "Positions in Å of the reacting groups and the atoms that hold them, with the vacuum along +z. The minima and saddles are r²SCAN+rVV10's. The slab is periodic in its plane, so two bonded atoms may be printed a cell apart.", "the path's start": "Ru49 3.10 4.16 12.29; Ru55 -0.12 4.16 12.29; Al62 1.49 1.99 12.34; Al63 1.49 6.16 12.42; Ru65 1.49 3.89 13.99; F66 1.49 7.25 13.82", "the saddle": "Ru49 3.04 4.21 12.25; Ru55 -0.07 4.21 12.25; Al62 1.49 2.06 12.38; Al63 1.49 6.52 12.49; Ru65 1.49 4.47 13.92; F66 1.49 6.27 14.72", "the path's end": "Ru49 3.06 4.21 12.26; Ru55 -0.08 4.21 12.26; Al62 1.49 2.08 12.39; Al63 1.49 6.35 12.38; Ru65 1.49 4.23 13.98; F66 1.49 4.32 15.85"}, "notes_on_the_results": {"doubts": ["In r²SCAN+rVV10 this slab is slightly lower with weak magnetic moments, which may be an artefact of the functional.", "The program warned of the electronic state or energy of the path's end (changed spin, density in vacuum)."]}, "run_times": ["search for an adatom's site with the learned potential PET-MAD and D3(BJ), 2 runs (66 atoms): 277 to 354 s each on 16 vCPUs (AMD EPYC).", "r²SCAN+rVV10 relaxation, with the learned potential PET-MAD choosing the steps, 11 runs (64 to 66 atoms): 225 to 2,074 s each on 16 vCPUs (AMD EPYC, Intel Xeon, Intel Xeon 6975P-C).", "r²SCAN+rVV10 single point, with a search for lower electronic states, 14 runs (64 to 66 atoms): 391 to 3,529 s each on 16 vCPUs (AMD EPYC, Intel Xeon, Intel Xeon 6975P-C, Intel Xeon Platinum 8488C).", "r²SCAN+rVV10 relaxations of a molecule in the DFT code, from several shapes and spins (2 atoms): 931 s on 8 vCPUs (AMD EPYC).", "search for the step's paths with the learned potential PET-MAD and D3(BJ) (66 atoms): 334 s on 16 vCPUs (AMD EPYC).", "starts for a second search with the learned potential PET-MAD and D3(BJ) (66 atoms): 157 s on 8 vCPUs (AMD EPYC).", "searches for saddles and their ends with a learned potential, and not DFT, 6 runs (66 atoms): 22 to 53 s each on one shared H100.", "single points on a second search's paths with the learned potential PET-MAD and D3(BJ) (66 atoms): 35 s on 4 vCPUs (AMD EPYC).", "r²SCAN+rVV10 search for saddles and their ends in the DFT code, with the learned potential PET-MAD choosing the steps (66 atoms): 23,005 s on 16 vCPUs (AMD EPYC).", "r²SCAN+rVV10 relaxation of a molecule in the DFT code, with the learned potential PET-MAD choosing the steps, 2 runs (2 atoms): 73 to 155 s each on 8 vCPUs (AMD EPYC).", "r²SCAN+rVV10 single point of a molecule in the DFT code, with a search for lower electronic states, 2 runs (2 atoms): 97 to 146 s each on 8 vCPUs (AMD EPYC).", "rev-vdW-DF2 single point of a molecule in the DFT code, with a search for lower electronic states (2 atoms): 62 s on 8 vCPUs (AMD EPYC).", "RPBE single point of a molecule in the DFT code, with a search for lower electronic states (2 atoms): 54 s on 8 vCPUs (AMD EPYC).", "rev-vdW-DF2 single point, with a search for lower electronic states, 2 runs (66 atoms): 207 to 213 s each on 16 vCPUs (Intel Xeon).", "RPBE single point, with a search for lower electronic states, 2 runs (66 atoms): 362 to 378 s each on 16 vCPUs (Intel Xeon).", "rev-vdW-DF2 single points on 3 structures in the DFT code, with a search for lower electronic states (66 atoms): 602 s on 16 vCPUs (Intel Xeon).", "RPBE single points on 3 structures in the DFT code, with a search for lower electronic states (66 atoms): 813 s on 16 vCPUs (Intel Xeon).", "r²SCAN+rVV10 force constants by finite differences in the DFT code, 4 runs (64 to 66 atoms): 2,054 to 2,933 s each on 16 vCPUs (AMD EPYC, Intel Xeon).", "r²SCAN+rVV10 force constants by finite differences in the DFT code (2 atoms): 278 s on 8 vCPUs (AMD EPYC).", "relaxations with a learned potential, and not DFT (66 atoms): 1 s on one shared H100."]}